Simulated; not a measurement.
{"material": "amorphous SiO₂/largely crystalline HfO₂ with an oxide layer of 50% Ca and 50% Sc", "family": "dipole layers between amorphous silica and largely crystalline hafnia", "design": {"dopant": "Sc", "codopant": "Ca", "share": 50}, "added_cations_1e14_per_cm2": {"Ca": 3.63, "Sc": 3.63}, "method": "Learned potentials made this structure. NEP89 quenched the two films, and PET-MAD relaxed them, and then, with every mass set to 25 u, melted the middle of the stack at 5000 K, held it at 3200 K for 4.5 ps, cooled it to 1400 K in 9 ps and then to 100 K, and relaxed it. r²SCAN at 500 eV (PAW, Γ point, dipole correction) then relaxed it for up to 12 steps, towards 0.12 eV/Å. Atoms tagged 0 stayed where the potentials put them, and those tagged 2 moved as one body. The undoped stacks' and crystalline oxides' values were calculated beforehand in the DFT code, with the same PAW files. A threshold shift is the vacuum step of a blank, which is the same stack with a layer of HfO₂, less this stack's.", "check_against_measurements": "This method missed its check: for six elements, differences between mean shifts were 0.32 V off, where 0.25 was allowed and predicting no change gives 0.44. That supports a large change's direction, and not its size. The other quantities are unchecked. No measured shift was compared for Ca. Measured with Sc alone, in other stacks: −0.05 V for a whole film of its oxide, with fixed charge taken out (Adachi et al., ECS Transactions 11(4), 157, 2007).", "limits": "There is no silicon channel, gate metal or fixed charge, and the layer was put at the interface by hand. The potentials have no explicit long-range electrostatics. PET-MAD's energies favour large dipoles more than r²SCAN's do, so it probably exaggerates differences between layers. The slab's free faces can set its gap. The melt's height is fixed by an assumed volume for each oxide, which the added thickness mostly repeats.", "note": "This is one small glass. Its step scatters from glass to glass by 0.6 to 1.2 V, depending on the layer, so only the mean of many is a prediction. A state's shares are as the DFT code divides it among the atoms, and another division would give other shares.", "zero_of_the_shifts": "The blank only adds HfO₂ to HfO₂, which should shift nothing, yet its vacuum step lies 0.26 ± 0.05 V from that of the stack with no layer, for an unknown cause. So the zero of these shifts is unsure by about that much, and those from the blank were mostly more negative than the measured ones.", "threshold_shift_of_all_cells_V": {"mean": -0.496, "standard_error": 0.076, "cells": 128, "mean_from_the_stack_with_no_layer": -0.231}, "r2SCAN": {"vacuum_step_hafnia_less_silica_eV": -1.992, "slab_gap_eV": 3.231, "highest_filled_state_shares": {"Si": 0.04, "O": 0.94, "Hf": 0.0, "Sc": 0.0, "Ca": 0.01}, "lowest_empty_state_shares": {"Si": 0.0, "O": 0.46, "Hf": 0.53, "Sc": 0.0, "Ca": 0.0}, "threshold_shift_V": 0.513, "largest_force_left_eV_per_angstrom": 0.11, "dopants": {"Ca": {"effective_coordination_number": 3.88, "oxygen_bond_angstrom": 2.336, "share_of_its_oxygens_on_Si": 0.56, "share_of_its_oxygens_on_Hf": 0.44}, "Sc": {"effective_coordination_number": 5.25, "oxygen_bond_angstrom": 2.075, "share_of_its_oxygens_on_Si": 0.48, "share_of_its_oxygens_on_Hf": 0.67}}, "Si_O_Si_bridges": 39, "oxygens_on_one_Si": 18, "O_O_bonds": 0}, "structure_from_the_learned_potentials": {"cell_angstrom": [10.5, 10.5, 29.0], "elements": "Si O Si O O O O O O Si O O Si O O O Si O O O Si O O O Si O O O O O Si O Si Si Si Si Si Si O O O O O Si Si O O O Si O O Si O Si Si O O Si O Si O O O O Si O O O O O Si O O Hf O O O O O O O O Hf Hf O Hf O O Hf O O O O O O O O O Hf Hf Hf Hf Hf Hf Hf O Hf O O O O O Hf Hf Hf Hf O O O Hf O O O Hf O O O Hf O O O O O Hf Hf O O O O Hf O Hf O O O Sc Ca O O O Ca O Sc Ca O O O Sc Sc O O Ca", "tags": "001010011000010001111111000001010000111000110110110101100110010001101110211221221112112121212112221212111221111211212211222211222212122112121221111111111111111111", "positions_angstrom": [[4.132, 8.754, 6.081], [2.688, 8.373, 5.379], [10.486, 8.083, 13.107], [7.721, 10.191, 6.442], [6.444, 6.814, 12.308], [3.812, 10.216, 6.689], [1.936, 1.716, 6.2], [3.656, 3.476, 10.024], [4.115, 1.274, 11.156], [5.612, 3.394, 6.793], [0.353, 2.418, 8.289], [10.269, 0.332, 6.795], [8.254, 7.881, 8.617], [9.373, 3.0, 10.448], [8.756, 3.938, 8.052], [3.432, 5.638, 8.499], [9.342, 2.672, 8.883], [1.681, 1.377, 10.662], [0.247, 6.834, 17.67], [8.965, 3.364, 13.12], [1.396, 5.83, 11.595], [5.785, 5.454, 10.11], [0.657, 5.052, 15.89], [1.479, 5.919, 10.003], [0.407, 1.832, 6.751], [3.043, 1.366, 8.469], [9.001, 9.326, 8.599], [4.945, 4.82, 6.37], [0.233, 7.231, 5.701], [0.991, 7.331, 12.09], [9.237, 6.753, 6.139], [3.084, 7.996, 10.094], [8.638, 3.799, 6.425], [2.546, 6.866, 9.124], [3.883, 5.871, 6.944], [1.753, 7.31, 6.227], [3.35, 4.492, 13.642], [7.95, 3.119, 16.266], [6.032, 3.081, 10.99], [9.83, 2.774, 5.924], [2.514, 5.866, 6.049], [5.71, 3.415, 8.397], [0.235, 4.748, 12.056], [0.099, 0.169, 14.175], [7.04, 8.724, 6.223], [2.544, 0.516, 17.195], [0.615, 9.637, 12.976], [8.46, 1.379, 8.405], [5.231, 3.938, 9.836], [10.443, 7.345, 14.534], [4.424, 7.41, 6.969], [6.996, 6.201, 10.915], [5.634, 8.903, 5.419], [4.328, 6.147, 16.213], [9.289, 4.011, 11.697], [9.16, 6.843, 7.762], [8.917, 5.226, 5.712], [3.003, 1.936, 10.023], [7.795, 7.297, 10.035], [3.354, 1.25, 6.9], [6.888, 8.104, 7.745], [8.112, 5.099, 11.4], [7.098, 3.296, 6.128], [4.581, 2.198, 6.389], [8.854, 0.055, 7.555], [4.537, 3.513, 13.002], [0.55, 9.857, 15.508], [1.863, 7.658, 7.846], [5.998, 1.361, 12.989], [0.58, 1.672, 14.159], [5.101, 2.237, 12.032], [8.114, 7.74, 5.476], [9.081, 1.45, 23.566], [6.264, 9.024, 16.533], [7.929, 4.972, 19.986], [6.272, 1.448, 23.617], [9.082, 4.952, 23.564], [7.556, 8.594, 20.069], [1.342, 3.199, 21.805], [3.837, 8.448, 23.568], [5.608, 7.269, 18.861], [10.24, 1.478, 19.825], [5.327, 8.98, 19.946], [10.376, 10.197, 23.193], [5.073, 2.341, 18.253], [3.78, 3.247, 19.467], [3.832, 1.455, 23.562], [8.997, 4.156, 15.68], [7.709, 1.45, 22.094], [5.076, 4.818, 19.632], [3.873, 6.698, 21.608], [0.041, 10.347, 17.961], [9.088, 8.451, 23.567], [7.831, 6.176, 14.64], [4.802, 7.711, 16.142], [3.829, 4.952, 23.568], [6.271, 4.948, 23.618], [3.867, 3.206, 21.608], [9.447, 6.301, 15.974], [5.126, 6.699, 23.193], [7.457, 7.869, 13.734], [2.46, 4.95, 22.092], [9.241, 3.23, 19.452], [9.427, 6.724, 19.404], [6.566, 5.423, 18.465], [6.592, 3.199, 21.804], [10.379, 6.699, 23.189], [10.415, 4.962, 19.446], [10.263, 8.461, 19.761], [2.576, 1.638, 19.958], [7.702, 1.46, 19.841], [9.118, 3.198, 21.61], [1.256, 4.893, 17.791], [1.309, 1.507, 18.373], [7.709, 4.95, 22.093], [6.705, 1.266, 18.059], [9.121, 10.198, 21.609], [1.022, 4.95, 23.615], [2.498, 4.917, 19.846], [9.212, 10.112, 19.535], [1.022, 1.448, 23.621], [6.278, 8.451, 23.619], [6.595, 10.198, 21.801], [5.121, 3.2, 23.191], [8.235, 6.39, 17.744], [8.159, 8.375, 15.896], [6.597, 6.7, 21.807], [5.129, 10.198, 23.192], [1.345, 10.2, 21.805], [3.872, 10.196, 21.61], [8.355, 1.544, 16.525], [9.122, 6.701, 21.607], [5.537, 5.223, 16.765], [2.464, 8.45, 22.093], [2.458, 1.45, 22.094], [5.435, 10.1, 18.458], [6.689, 2.925, 15.269], [1.348, 6.701, 21.799], [8.979, 8.219, 12.558], [10.372, 3.198, 23.194], [0.062, 3.09, 17.853], [7.713, 8.45, 22.094], [1.028, 8.448, 23.616], [3.343, 8.388, 19.789], [2.588, 3.254, 17.771], [3.755, 6.451, 19.438], [6.884, 4.444, 13.597], [2.706, 5.353, 12.419], [3.083, 6.121, 17.33], [8.945, 0.128, 14.306], [3.843, 2.002, 16.243], [4.047, 5.552, 14.697], [9.253, 10.097, 16.38], [1.746, 8.916, 17.287], [6.326, 9.345, 14.466], [5.889, 0.512, 16.221], [7.868, 9.958, 17.899], [0.26, 3.578, 14.383], [7.019, 0.88, 14.52], [2.338, 3.552, 14.422], [7.604, 3.461, 17.87], [2.192, 9.721, 11.115]]}, "structure_after_r2SCAN": {"cell_angstrom": [10.5, 10.5, 29.0], "elements": "Si O Si O O O O O O Si O O Si O O O Si O O O Si O O O Si O O O O O Si O Si Si Si Si Si Si O O O O O Si Si O O O Si O O Si O Si Si O O Si O Si O O O O Si O O O O O Si O O Hf O O O O O O O O Hf Hf O Hf O O Hf O O O O O O O O O Hf Hf Hf Hf Hf Hf Hf O Hf O O O O O Hf Hf Hf Hf O O O Hf O O O Hf O O O Hf O O O O O Hf Hf O O O O Hf O Hf O O O Sc Ca O O O Ca O Sc Ca O O O Sc Sc O O Ca", "tags": "001010011000010001111111000001010000111000110110110101100110010001101110211221221112112121212112221212111221111211212211222211222212122112121221111111111111111111", "positions_angstrom": [[4.132, 8.754, 6.081], [2.688, 8.373, 5.379], [10.582, 7.681, 13.152], [7.721, 10.191, 6.442], [6.493, 6.809, 12.303], [3.812, 10.216, 6.689], [1.936, 1.716, 6.2], [3.672, 3.4, 10.046], [4.146, 1.085, 11.012], [5.612, 3.394, 6.793], [0.353, 2.418, 8.289], [10.269, 0.332, 6.795], [8.254, 7.881, 8.617], [9.342, 2.908, 10.45], [8.756, 3.938, 8.052], [3.432, 5.638, 8.499], [9.342, 2.672, 8.883], [1.688, 1.357, 10.702], [0.013, 6.255, 17.725], [8.918, 3.268, 13.063], [1.488, 5.585, 11.578], [5.755, 5.385, 10.178], [0.47, 4.577, 15.858], [1.487, 5.912, 10.016], [0.407, 1.832, 6.751], [3.043, 1.366, 8.469], [9.001, 9.326, 8.599], [4.945, 4.82, 6.37], [0.233, 7.231, 5.701], [1.309, 6.978, 12.396], [9.237, 6.753, 6.139], [3.078, 7.993, 10.097], [8.638, 3.799, 6.425], [2.546, 6.866, 9.124], [3.883, 5.871, 6.944], [1.753, 7.31, 6.227], [3.24, 4.021, 13.551], [7.754, 2.611, 16.201], [6.027, 2.971, 11.01], [9.83, 2.774, 5.924], [2.514, 5.866, 6.049], [5.71, 3.415, 8.397], [0.217, 4.627, 11.978], [-0.112, -0.265, 14.147], [7.04, 8.724, 6.223], [2.316, -0.07, 17.222], [0.606, 9.286, 13.009], [8.46, 1.379, 8.405], [5.238, 3.87, 9.862], [10.287, 7.055, 14.63], [4.424, 7.41, 6.969], [6.996, 6.162, 10.917], [5.634, 8.903, 5.419], [4.091, 5.644, 16.182], [9.258, 3.954, 11.658], [9.16, 6.843, 7.762], [8.917, 5.226, 5.712], [3.002, 1.88, 10.015], [7.773, 7.244, 10.002], [3.354, 1.25, 6.9], [6.888, 8.104, 7.745], [8.075, 5.01, 11.356], [7.098, 3.296, 6.128], [4.581, 2.198, 6.389], [8.854, 0.055, 7.555], [4.503, 3.067, 13.05], [0.376, 9.548, 15.523], [1.863, 7.658, 7.846], [6.078, 0.992, 12.789], [0.145, 1.287, 14.136], [5.145, 1.958, 11.949], [8.114, 7.74, 5.476], [8.734, 0.857, 23.524], [6.037, 8.536, 16.431], [7.623, 4.386, 19.939], [5.925, 0.855, 23.574], [8.735, 4.36, 23.521], [7.209, 8.052, 20.017], [0.995, 2.606, 21.762], [3.49, 7.856, 23.525], [5.322, 6.673, 18.873], [9.928, 0.894, 19.772], [5.022, 8.43, 19.86], [10.029, 9.604, 23.15], [4.775, 1.727, 18.259], [3.476, 2.663, 19.432], [3.485, 0.862, 23.52], [8.752, 3.738, 15.721], [7.362, 0.857, 22.051], [4.775, 4.223, 19.553], [3.526, 6.105, 21.565], [-0.202, 9.703, 17.976], [8.741, 7.858, 23.524], [7.799, 5.822, 14.506], [4.561, 7.215, 16.137], [3.482, 4.36, 23.525], [5.924, 4.355, 23.575], [3.52, 2.613, 21.565], [9.238, 5.825, 15.977], [4.779, 6.106, 23.15], [7.679, 7.63, 13.725], [2.114, 4.358, 22.049], [8.952, 2.647, 19.419], [9.156, 6.122, 19.39], [6.279, 4.882, 18.425], [6.245, 2.607, 21.761], [10.032, 6.106, 23.146], [10.13, 4.349, 19.449], [9.919, 7.873, 19.799], [2.252, 1.06, 19.923], [7.38, 0.883, 19.812], [8.771, 2.605, 21.567], [0.984, 4.304, 17.787], [1.02, 0.907, 18.33], [7.362, 4.357, 22.05], [6.444, 0.744, 17.99], [8.774, 9.605, 21.566], [0.676, 4.357, 23.572], [2.193, 4.336, 19.791], [8.9, 9.524, 19.503], [0.675, 0.856, 23.578], [5.931, 7.858, 23.576], [6.248, 9.606, 21.758], [4.774, 2.607, 23.148], [7.973, 5.838, 17.724], [7.981, 7.869, 15.945], [6.25, 6.108, 21.764], [4.782, 9.605, 23.149], [0.998, 9.607, 21.762], [3.525, 9.603, 21.567], [8.163, 1.02, 16.368], [8.775, 6.108, 21.564], [5.314, 4.708, 16.694], [2.117, 7.858, 22.05], [2.111, 0.857, 22.051], [5.183, 9.499, 18.34], [6.544, 2.457, 15.146], [1.001, 6.108, 21.756], [9.169, 7.68, 12.397], [10.025, 2.605, 23.151], [-0.216, 2.518, 17.812], [7.367, 7.857, 22.052], [0.682, 7.855, 23.573], [3.045, 7.815, 19.695], [2.317, 2.671, 17.72], [3.464, 5.876, 19.4], [6.81, 4.101, 13.55], [2.77, 4.869, 12.253], [2.854, 5.571, 17.3], [8.736, -0.587, 14.185], [3.597, 1.402, 16.247], [3.79, 5.097, 14.668], [9.059, 9.588, 16.363], [1.545, 8.323, 17.244], [6.226, 8.899, 14.432], [5.629, 0.06, 16.143], [7.61, 9.484, 17.836], [0.112, 3.214, 14.306], [6.835, 0.421, 14.451], [2.149, 3.081, 14.217], [7.325, 2.853, 17.81], [2.233, 9.699, 11.154]]}, "run_times": ["melt and quench of 2 cells with the learned potential PET-MAD, 64 runs (162 atoms): 2,606 to 8,072 s each on 4 vCPUs (AMD EPYC, Intel Xeon).", "r²SCAN relaxation, 128 runs (162 atoms): 84 to 991 s each on 16 vCPUs (AMD EPYC, Intel Xeon).", "HSE06 single point, 4 runs (162 atoms): 425 to 813 s each on 16 vCPUs (AMD EPYC, Intel Xeon)."]}